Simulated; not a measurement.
{"formula": "CsMgScS3", "space_group": "Cmcm", "property": "Bader charges", "method": {"name": "r²SCAN+rVV10, with Bader's analysis of the density", "program": "our DFT code", "known_error": "In our tests on over 100 crystals, our DFT code's and VASP's mean charges of an element differed by 0.01 e in the median, and by about 0.3 e at most, in perchlorates, where our DFT code's match a calculation with all the electrons."}, "notes": ["Sites are numbered by element in the order of the structure's list, and are given only where an element's atoms differ by 0.05 e or more.", "A Bader charge is not an oxidation state: in a salt it's usually smaller, and in an alloy it also counts how the atoms share the space.", "Our own script averages the atoms' charges, and gives any maximum of the density on a bond between two like atoms of a non-metal or metalloid to those atoms.", "The remaining notes are on the crystal's structure and ground state.", "The gap in r²SCAN+rVV10 is typically 20 to 30% too narrow, by our tests."], "structure": {"cell": {"a": 3.925, "b": 15.316, "c": 10.292}, "sites": [["Cs", "4c", 0, 0.2621, 0.25], ["Mg", "4c", 0, 0.5401, 0.25], ["Sc", "4a", 0, 0, 0], ["S", "4c", 0, 0.95, 0.25], ["S", "8f", 0, 0.3893, 0.5446]], "relaxed_in": "r²SCAN+rVV10", "starting_structure": "a calculated one, made by putting other elements into a structure from the Materials Project or the Crystallography Open Database and relaxing it with the learned potential PET-OMat"}, "values": {"mean_charges_e": {"Cs": 0.82, "Mg": 1.66, "Sc": 1.89, "S": -1.46}, "charges_of_unlike_sites_e": {"S1": -1.52, "S2": -1.43}, "mean_basin_volumes_Å3": {"Cs": 36.5, "Mg": 5.7, "Sc": 10.5, "S": 34.0}}, "ground_state": {"method": "r²SCAN+rVV10", "program": "our DFT code", "energy_above_hull_meV_per_atom": 38, "magnetic_order": "none"}, "run_times": {"this_property": ["Our DFT code, r²SCAN+rVV10 single point with Bader charges (12 atoms, 120 k-points): 29 s on 4 vCPUs (Intel Xeon)."]}}